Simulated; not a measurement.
{"formula": "LaAgIn6", "space_group": "Cmmm", "property": "Bader charges", "method": {"name": "r²SCAN, with Bader's analysis of the density", "program": "our DFT code", "known_error": "In our tests on over 100 crystals, our DFT code's and VASP's mean charges of an element differed by 0.01 e in the median, and by about 0.3 e at most, in perchlorates, where our DFT code's match a calculation with all the electrons."}, "notes": ["A Bader charge is not an oxidation state: in a salt it's usually smaller, and in an alloy it also counts how the atoms share the space.", "Our own script averages the atoms' charges, and gives any maximum of the density on a bond between two like atoms of a non-metal or metalloid to those atoms.", "Electrons between the atoms, as in an electride, count as an atom's unless the density has a maximum there."], "values": {"mean_charges_e": {"La": 1.25, "Ag": -0.41, "In": -0.14}, "mean_basin_volumes_Å3": {"La": 23.9, "Ag": 23.9, "In": 26.5}}, "structure": {"cell": {"a": 7.716, "b": 11.065, "c": 4.846}, "sites": [["La", "2a", 0, 0, 0], ["Ag", "2b", 0.5, 0, 0], ["In", "4e", 0.25, 0.25, 0], ["In", "4h", 0.3038, 0, 0.5], ["In", "4j", 0, 0.2158, 0.5]], "relaxed_in": "r²SCAN", "starting_structure": "a calculated one from the Alexandria database"}, "ground_state": {"method": "r²SCAN", "program": "our DFT code", "energy_above_hull_meV_per_atom": 85, "magnetic_order": "none"}, "run_times": {"this_property": ["Our DFT code, r²SCAN single point with Bader charges (8 atoms, 480 k-points): 18 s on 4 vCPUs (AMD EPYC)."]}}